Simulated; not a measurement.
{"formula": "La2Au5Ge3", "space_group": "Ibam", "property": "Bader charges", "method": {"name": "r²SCAN, with Bader's analysis of the density", "program": "our DFT code", "known_error": "In our tests on over 100 crystals, our DFT code's and VASP's mean charges of an element differed by 0.01 e in the median, and by about 0.3 e at most, in perchlorates, where our DFT code's match a calculation with all the electrons."}, "notes": ["Sites are numbered by element in the order of the structure's list, and are given only where an element's atoms differ by 0.05 e or more.", "A Bader charge is not an oxidation state: in a salt it's usually smaller, and in an alloy it also counts how the atoms share the space.", "Our own script averages the atoms' charges, and gives any maximum of the density on a bond between two like atoms of a non-metal or metalloid to those atoms.", "Electrons between the atoms, as in an electride, count as an atom's unless the density has a maximum there.", "The values leave out spin–orbit coupling."], "values": {"mean_charges_e": {"La": 1.69, "Au": -0.74, "Ge": 0.11}, "charges_of_unlike_sites_e": {"Au1": -0.68, "Au2": -0.63, "Au3": -0.88}, "mean_basin_volumes_Å3": {"La": 22.4, "Au": 23.1, "Ge": 17.5}}, "structure": {"cell": {"a": 10.377, "b": 12.899, "c": 6.359}, "sites": [["La", "8j", 0.2426, 0.3713, 0], ["Au", "4a", 0, 0, 0.25], ["Au", "8g", 0, 0.2334, 0.25], ["Au", "8j", 0.1242, 0.6195, 0], ["Ge", "4b", 0.5, 0, 0.25], ["Ge", "8j", 0.1373, 0.1202, 0]], "relaxed_in": "r²SCAN", "starting_structure": "a calculated one from the Alexandria database"}, "ground_state": {"method": "r²SCAN", "program": "our DFT code", "energy_above_hull_meV_per_atom": 6, "magnetic_order": "none"}, "run_times": {"this_property": ["Our DFT code, r²SCAN single point with Bader charges (20 atoms, 256 k-points): 34 s on 16 vCPUs (Intel Xeon)."]}}